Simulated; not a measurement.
{"formula": "GaNbF6", "space_group": "P312", "property": "electronic permittivity and Born charges", "method": {"name": "HSE06 perturbation theory, with the ions held, on the structure from r²SCAN", "program": "dft", "known_error": "In our tests of HSE06 on 19 crystals without moments, the electronic permittivity was typically 2% from the measured one, and at worst 35% too low."}, "notes": ["The indices and the reflectance, at normal incidence, hold well below the gap and above the vibrations, and the polarisability is by Clausius and Mossotti's relation. A single permittivity is a mean over directions, and the single index and the reflectance follow from the mean electronic permittivity. The principal indices are listed lowest first, and the birefringence is their spread.", "Tensors have x along a and y in the plane of a and b, and a Born tensor is that of the atom at its site's listed position, with a row for each direction of the field.", "The remaining notes are on the crystal's structure and ground state.", "The gap of a halide in r²SCAN is typically 25 to 35% too narrow, by our tests."], "caution": "Some of these results are doubtful; see the notes after them.", "structure": {"cell": {"a": 5.3, "c": 5.81}, "sites": [["Ga", "1a", 0, 0, 0], ["Nb", "1d", "1/3", "2/3", 0.5], ["F", "6l", 0.0415, 0.3747, 0.3079]], "relaxed_in": "r²SCAN", "starting_structure": "a calculated one from the Alexandria database"}, "values": {"electronic_permittivity": 2.42, "refractive_index": 1.56, "principal_refractive_indices": [1.536, 1.536, 1.594], "birefringence": 0.058, "reflectance_below_the_gap": 0.047, "electronic_polarisability_Å3_per_formula_unit": 10.8, "electronic_permittivity_tensor": [[2.36, 0, 0], [0, 2.36, 0], [0, 0, 2.54]], "born_charges_e": [{"site": "Ga", "mean": 1.8, "tensor": [[1.48, 0, 0], [0, 1.48, 0], [0, 0, 2.44]]}, {"site": "Nb", "mean": 5.59, "tensor": [[5.48, 0, 0], [0, 5.48, 0], [0, 0, 5.81]]}, {"site": "F", "mean": -1.23, "tensor": [[-0.73, -0.24, -0.19], [-0.3, -1.59, -0.95], [-0.23, -0.92, -1.38]]}]}, "ground_state": {"method": "r²SCAN", "program": "dft", "energy_above_hull_meV_per_atom": 75, "magnetic_order": "none"}, "notes_on_the_results": {"notes": ["The structure's stability wasn't tested in HSE06. In r²SCAN a vibration at Γ is imaginary, at 55i cm⁻¹."]}, "run_times": {"this_property": ["HSE06 single point (8 atoms, 3×3×3 k-mesh): 6 s on 16 vCPUs (Intel Xeon).", "HSE06 DFPT permittivity and Born charges with their ground state (8 atoms, 3×3×3 k-mesh, further k-points of its own for the field's response): 20 s on 16 vCPUs (Intel Xeon).", "Together these used 6.9 vCPU-minutes."]}}